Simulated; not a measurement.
{"property": "capture of carriers at a defect's level", "host": "β-Si₃N₄", "formula": "Si3N4", "space_group": "P6_3/m", "defect": "Ge on a site of Si next to P on a site of Si", "symbol": "Ge_Si–P_Si", "level": "(0/-1)", "method": "Every value is calculated by DFT, and not measured, in our plane-wave PAW DFT code. Each is under its method's name: the screened hybrid HSE06; DD-r²SCAN, which is r²SCAN with a share of 1/ε∞ = 0.248 of unscreened exact exchange; the middle-range hybrid HISS; or plain r²SCAN, whose gap is too narrow. The cell has 168 sites, on r²SCAN's lattice, with one mean-value k-point and smooth cutoffs centred on 480 eV (HSE06 and HISS) and 510 eV (DD-r²SCAN and r²SCAN). Each charge's start came from a search of many sites, shapes and spins in r²SCAN and HSE06, on an earlier build. HSE06 relaxed those starts. To find two states that a downhill path joins, one charge's structure is then given the other charge and relaxed. Each method relaxed both states at those spins, and followed each along the line through the minima, with closed shells kept unpolarised. Lower electronic states were searched for at both minima's structures, and not at the other points. The points take a looser SCF tolerance than the default, which moved a test's energy by under 0.2 meV. Where the carrier leaves its orbital on the defect, the difference of the two curves is extended as a straight line. Levels have Kumagai and Oba's correction (Phys. Rev. B 89, 195205), and count from that method's own band edges. The ions beyond the cell are added, as a second vibration that a point charge displaces, to the relaxation energies, Huang–Rhys factors, light, barriers and cross-sections. Cross-sections follow Alkauskas, Yan and Van de Walle (Phys. Rev. B 90, 075202), on each method's anharmonic curves. All take HSE06's electron–phonon coupling with the bands within 26 meV of the edge, uncorrected for the cell's charge, and a point charge's Sommerfeld factor at HSE06's harmonic mean mass. That analysis is by our own code. There is no spin–orbit coupling, dispersion term, vibrational entropy or narrowing of the gap by vibrations.", "lab_check": {"result": "This kind missed most of the marks that were set before it was compared with measurements. Only its levels passed. The figures are HSE06's, mostly for Si, Ge and GaN, and no gate oxide or silicon nitride was checked.", "levels": "Passed in HSE06 and DD-r²SCAN, and missed in the other two. 55 of 57 were found, and missed by 0.13 eV on average (10% of the gap), and by up to 0.67. DD-r²SCAN's missed by 0.13, HISS's by 0.18 and r²SCAN's by 0.28. Differences within a host missed by 0.14 eV, which is 90% of their mean size, though those over 0.2 eV had the right sign in 93% of pairs. The only three in oxides (Ga₂O₃ and ZnO) were all about 0.4 eV too shallow (34 to 71% of their depth). HSE06's gaps of GaN and AlN are 8% too narrow, and the other hybrids' 5 to 16% too wide. Oxides' gaps may be further off.", "relaxation_energies": "Missed. 20 were too large by 0.17 eV on average (53% of the measured mean), as an offset and not a factor, and the other hybrids' were larger still. In GaN about 0.07 eV of that comes from how the measured ones are defined. Changes within a host were good to 28%, and those over 0.1 eV had the right sign in 96% of pairs. Ten phonon energies were 37% too low, largely as they leave out the ions beyond the cell.", "light": "Missed. All 16 energies were too low, by 0.45 eV on average (17%; DD-r²SCAN's missed by 12% and HISS's by 11%) and by up to 1.3 in ZnO, though changes over 0.2 eV within a host all had the right sign. Ten widths in GaN were within 11% on average, but their order was unreliable.", "cross_sections": "Missed badly. 30 of 44 got a value. The 16 that release under three times their relaxation energy were off by a median factor of 10, and by up to 10⁵. The other 14 were off by a median factor of about 6,000, and by up to 10¹⁰ or more, nearly all too low, as were all 7 at attractive centres.", "barriers": "Missed. The cross-sections' own had a value for only 11, which missed by 0.02 eV on average, or as much as their size. Of the 16 classical barriers on the curves, 8 were under 0.1 eV, and the rest were 0.12 to 2.3 eV. So a high barrier or a small cross-section here doesn't show that the real capture is slow."}, "known_error": "A random sample, of 69 levels of 25 defects, was repeated in HSE06 in a cell about twice as large, at one k-point. In gaps over 2 eV the levels moved by 0.3% of the gap on average, the relaxation energies by 1.5% of their mean and the barriers by 5% of theirs. In narrower gaps those were 1.3%, 7% and 27%, the last mostly in a few cases. Cross-sections typically moved under twofold, but at worst by over 10⁵ (in Ge). By the later, fuller set of those repeats, about one in nine distances between the minima, and one in seven Huang–Rhys factors, moved by 10% or more. Searching 26 crossings in all coordinates changed their barriers by about 20% of their mean, and lowered 5 by over 0.1 eV. In a small cell, VASP's HSE06 repeated 172 sums of the two relaxation energies to 0.3% of their mean in the wider gaps, and to 0.5% in the narrower. In one more it ended in another electronic state, and was 55% higher. A barrier that rests on an extended curve is rough. Searching 61 defects again, with three times the random moves, found a lower state at 7 of their 183 stable charges (4%).", "definitions": "Q is the mass-weighted distance along the straight line from the higher charge's minimum (x = 0) to the lower's (x = 1). A charge's relaxation energy is its energy at the other's structure above its own minimum. Its phonon energy is from the cell's curvature along Q about that minimum, and its Huang–Rhys factor counts the phonons in its relaxation. A barrier on the curves is the least classical energy at which the two states meet, with the carrier at its band's edge. Tunnelling or a crossing off the line can make a real activation energy far lower, and a repulsive centre's field adds to it. Marcus's is (released − λ)²/4λ, for the mean relaxation energy λ, where the two are within twofold. A capture is inverted if it releases more than the final charge's relaxation energy. Light's energies are vertical ones, between the level and that band's edge. They're given where they lie in the gap and both charges keep the carrier on the defect, and don't show that it glows. A width is at half height, for a Gaussian. It takes one vibration along the line for all those in the cell, and so is narrower than they would give wherever soft and stiff ones both take part. A cross-section is for direct capture by many phonons alone, into one final structure, and is the coefficient over √(3kT/m), with the density-of-states mass. It leaves out capture through excited or hydrogen-like states, other vibrations, Auger capture and light, so a real one can be far larger. The carrier is taken to be in its band, though many oxides trap holes by themselves. A host's atom between the sites, with an empty site beside it, has sometimes just swung aside by about 1 Å, with its bonds whole. A small v is a vacancy.", "notes_with_values_in_HSE06_unless_they_name_another_method": ["Some of these results are doubtful; see the notes after them."], "band_gap_eV": {"HSE06": 5.77, "DD-r²SCAN": 6.95, "HISS": 6.62, "r²SCAN": 4.99}, "level_above_valence_band_eV": {"HSE06": 2.91, "DD-r²SCAN": 3.47, "HISS": 3.43, "r²SCAN": 2.28}, "distance_between_the_minima_u½Å": {"HSE06": 8.58, "DD-r²SCAN": 8.55, "HISS": 8.52, "r²SCAN": 8.59}, "longest_move_of_an_atom_Å": {"HSE06": 1.4, "DD-r²SCAN": 1.4, "HISS": 1.4, "r²SCAN": 1.41}, "part_of_each_relaxation_energy_from_ions_beyond_the_cell_eV": 0.21, "states": [{"charge": 0, "net_spin_μB": 1, "structure_in_HSE06": "One P lies on a 4-fold site of Si, with 4 N at 1.70 to 1.76 Å. One Ge lies on a 4-fold site of Si, with 4 N at 1.79 to 1.82 Å. Those two atoms are 3.04 Å apart.", "relaxation_energy_eV": {"HSE06": 1.96, "DD-r²SCAN": 1.99, "HISS": 2.08, "r²SCAN": 1.7}, "phonon_energy_meV": {"HSE06": 66, "DD-r²SCAN": 67, "HISS": 68, "r²SCAN": 64}, "Huang_Rhys_factor": {"HSE06": 28.0, "DD-r²SCAN": 28.0, "HISS": 29.0, "r²SCAN": 25.0}}, {"charge": -1, "net_spin_μB": 0, "structure_in_HSE06": "One P lies between the sites, with 3 N at 1.72 to 1.76 Å. One Ge lies on a 4-fold site of Si, with 4 N at 1.81 to 1.86 Å. A 4-fold site of Si is empty, 1.44 Å from the P and 2.79 Å from the Ge. Those two atoms are 3.17 Å apart.", "relaxation_energy_eV": {"HSE06": 2.98, "DD-r²SCAN": 3.25, "HISS": 3.29, "r²SCAN": 2.96}, "phonon_energy_meV": {"HSE06": 44, "DD-r²SCAN": 46, "HISS": 46, "r²SCAN": 44}, "Huang_Rhys_factor": {"HSE06": 64.0, "DD-r²SCAN": 68.0, "HISS": 69.0, "r²SCAN": 64.0}}], "electron_capture": {"reaction": "Ge_Si–P_Si(0) + e⁻ → Ge_Si–P_Si(-1)", "centre": "neutral", "energy_released_eV": {"HSE06": 2.86, "DD-r²SCAN": 3.48, "HISS": 3.2, "r²SCAN": 2.71}, "barrier_on_the_curves_eV": {"HSE06": 0.02, "DD-r²SCAN": 0.06, "HISS": 0.01, "r²SCAN": 0.08}, "Marcus's_barrier_eV": {"HSE06": 0.02, "DD-r²SCAN": 0.07, "HISS": 0.02, "r²SCAN": 0.02}, "emitted_light_eV": {"DD-r²SCAN": 0.23}, "absorbed_light_that_frees_the_carrier_eV": {"HSE06": 4.81, "DD-r²SCAN": 5.47, "HISS": 5.27, "r²SCAN": 4.41}, "doubts_on_the_cross_section": "The coupling was taken at a minimum beyond the stretch over which the curves follow one orbital, so it may be another orbital's. A value over 6.0e-14 cm² passes what s-wave scattering allows at 300 K, so it only shows that the capture is very fast.", "direct_multiphonon_cross_section_at_300_K_cm²": {"HSE06": 5.2e-14, "DD-r²SCAN": 1.7e-13, "HISS": 2.9e-12, "r²SCAN": 1.9e-14}, "its_range_among_the_hybrids_in_decades": 1.7, "in_HSE06": {"coupling_eV_per_u½Å": 0.13, "coupling_taken_at": "Ge_Si–P_Si(-1)", "Sommerfeld_factor_at_300_K": 1.0, "coefficient_at_300_K_cm³_per_s": 7.2e-07, "cross_section_cm²": {"150 K": 7.7e-14, "450 K": 4e-14}, "its_activation_energy_near_300_K_eV": -0.02}}, "hole_capture": {"reaction": "Ge_Si–P_Si(-1) + h⁺ → Ge_Si–P_Si(0)", "centre": "attractive", "energy_released_eV": {"HSE06": 2.91, "DD-r²SCAN": 3.47, "HISS": 3.43, "r²SCAN": 2.28}, "barrier_rests_on_an_extended_curve_in": "HSE06, DD-r²SCAN and HISS", "barrier_on_the_curves_eV": {"HSE06": "0.1 to 0.5, by where the extension begins", "DD-r²SCAN": "0.5 to 0.8, by where the extension begins"}, "Marcus's_barrier_eV": {"HSE06": 0.02, "DD-r²SCAN": 0.07, "HISS": 0.05, "r²SCAN": 0.0}, "emitted_light_eV": {"HSE06": 0.95, "DD-r²SCAN": 1.48, "HISS": 1.35, "r²SCAN": 0.58}, "its_width_at_0_K_eV": {"DD-r²SCAN": 0.52, "HISS": 0.55, "r²SCAN": 0.43}, "absorbed_light_that_frees_the_carrier_eV": {"DD-r²SCAN": 6.72}, "doubts_on_the_cross_section": "An attractive centre often captures much faster through its hydrogen-like states.", "direct_multiphonon_cross_section_at_300_K_cm²": {"HISS": 3.6e-17, "r²SCAN": 2.7e-14}, "in_HSE06": {"coupling_eV_per_u½Å": 0.016, "coupling_taken_at": "Ge_Si–P_Si(0)", "Sommerfeld_factor_at_300_K": 21.0}}, "agreement_between_methods": {"the_level_lies": {"in the gap's upper half": "HSE06 and HISS", "in the gap's lower half": "DD-r²SCAN and r²SCAN"}, "the_lower_barrier_on_the_curves_is": {"the electron's": "HISS and r²SCAN"}, "the_electron's_capture_is": {"not inverted": "HSE06, HISS and r²SCAN", "inverted": "DD-r²SCAN"}, "the_hole's_capture_is": {"inverted": "HSE06, DD-r²SCAN, HISS and r²SCAN"}, "range_of_λ_among_the_hybrids_as_percent_of_its_mean": 8}, "atoms_in_HSE06": {"orbital_that_takes_the_carrier": "By Löwdin's projections at x = 0.5 and one k-point, which can make like atoms differ, it has 56% on P1 (mostly p), 6% on Ge1 (mostly p), 6% on N4 (mostly p) and 6% on N2 (mostly p), and 3% on the half of the atoms that is furthest from the defect.", "bonds_and_near_distances_that_change_most_Å_from_0_to_-1": ["N1–P1 1.698 → 3.252", "Si3–N1 1.767 → 1.623", "Si1–N1 1.759 → 1.622", "N6–Ge1 1.815 → 1.860", "Si2–N4 1.694 → 1.738", "Si1–N8 1.721 → 1.765"], "columns": "atom | place at x = 0, in Å from the defect's middle | move to x = 1, in Å | moments at x = 0 and 1, in μB | Bader charges likewise", "nearest_atoms": ["P1 | 0.06 -0.06 -1.52 | 1.09 0.88 -0.01 | 0.36 0.00 | 2.88 2.08", "Ge1 | -0.06 0.06 1.52 | 0.00 -0.02 -0.21 | 0.07 0.00 | 2.23 2.27", "N1 | -1.55 -0.61 -1.49 | -0.19 -0.06 0.03 | 0.02 0.00 | -2.30 -2.31", "N2 | 0.82 -0.32 0.00 | 0.16 0.06 -0.17 | 0.12 0.00 | -2.06 -2.05", "N3 | -0.20 1.66 -1.50 | -0.05 0.16 0.01 | 0.01 0.00 | -2.29 -2.30", "N4 | 0.82 -0.27 -3.09 | 0.12 0.03 0.18 | 0.15 0.00 | -2.27 -2.27", "N5 | -0.28 1.86 1.46 | 0.00 0.00 -0.06 | 0.01 0.00 | -2.19 -2.19", "N6 | 0.83 -0.42 3.03 | -0.01 0.01 -0.14 | 0.02 0.00 | -2.17 -2.17", "N7 | -1.73 -0.65 1.43 | 0.00 -0.01 -0.01 | 0.00 0.00 | -2.17 -2.15", "Si1 | -1.83 -2.35 -1.49 | -0.03 0.06 0.01 | 0.01 0.00 | 3.19 3.18", "Si2 | -0.07 0.09 -4.49 | 0.02 -0.02 0.18 | 0.05 0.00 | 3.19 3.18", "N8 | -0.28 -3.08 -1.49 | -0.01 0.00 0.00 | 0.02 0.00 | -2.39 -2.39", "Si3 | -2.98 0.42 -1.48 | -0.02 -0.07 0.01 | 0.01 0.00 | 3.18 3.18"]}, "curves_in_HSE06": {"columns": "x | Q in u½Å | the cell's energy in eV above its own minimum, of Ge_Si–P_Si(0) | of Ge_Si–P_Si(-1). Brackets mark a point that the curve leaves out, as one charge's electrons are changing their state there or before it, and a dash one that wasn't obtained.", "points": ["-0.22 | -1.87 | 2.659 | 5.335", "-0.17 | -1.47 | 1.447 | 4.163", "-0.12 | -1.04 | 0.629 | 3.377", "-0.08 | -0.70 | 0.258 | 3.022", "0.00 | 0.00 | 0.000 | 2.773", "0.10 | 0.86 | 0.242 | 2.987", "0.20 | 1.72 | 0.710 | 3.411", "0.30 | 2.57 | 1.048 | 3.650", "0.40 | 3.43 | 1.186 | 3.448", "0.50 | 4.29 | 1.198 | 2.950", "0.60 | 5.15 | 1.131 | 2.234", "0.70 | 6.01 | 1.068 | 1.424", "0.80 | 6.86 | 1.111 | 0.689", "0.90 | 7.72 | 1.339 | 0.182", "1.00 | 8.58 | (1.750) | 0.000", "1.09 | 9.34 | (2.110) | 0.146", "1.18 | 10.12 | – | 0.594", "1.28 | 10.97 | – | 1.383", "1.39 | 11.90 | – | 2.570"]}, "host_crystal": {"primitive_cell_Å": ["0.0000 0.0000 -2.9061", "3.8027 -6.5865 0.0000", "-7.6055 0.0000 0.0000"], "supercell_matrix": [[0, 2, 1], [0, 1, -1], [-4, -1, 0]], "nearest_image_Å": 13.2, "means_over_directions_in_r²SCAN": {"optical_permittivity": 4.02, "static_permittivity": 7.75, "mean_longitudinal_optical_phonon_meV": 130}, "masses_of_one_band_and_valley_in_HSE06": {"electron": {"density_of_states": 0.71, "harmonic_mean": 0.47}, "hole": {"density_of_states": 1.0, "harmonic_mean": 0.96}}}, "notes_on_the_results": {"notes_with_values_in_HSE06_unless_they_name_another_method": ["This Ge_Si–P_Si(0) lies 0.40 eV above the lowest that was found at that charge, and so is metastable. The level between the two charges' lowest states is at 3.31 eV from the valence band's edge.", "Ge_Si–P_Si(0) is never the lowest charge (a negative U), by at least 0.65 eV: +1 and -1 are equal at 3.95 eV from the valence band's edge.", "In Ge_Si–P_Si(-1), P has left its site.", "In HSE06 the range of the hole's barrier includes an extension from a point at which two orbitals seem to mix, which tends to be too high.", "In HSE06 the carrier changes its orbital on the defect between the minima. The curves keep to one orbital, so barriers beyond that change are less sure.", "In HSE06, DD-r²SCAN, HISS and r²SCAN a curve has a hump between the minima, so the straight line is a poor path, and its barriers, phonon energies and cross-sections may be far off.", "In r²SCAN the carrier moves to other atoms on the way to the valence band, and the curves follow it. Its first orbital might give a lower barrier."]}, "run_times": ["HSE06 relaxation and search for lower electronic states in our DFT code, 4 runs (168 atoms): 20 to 52 s each on one H100.", "HSE06 in our DFT code: both charges' relaxations, the points of both curves, and the searches for lower electronic states (168 atoms): 184 s on one H100.", "HSE06 relaxation of the perfect supercell, and band edges in the primitive cell, in our DFT code (168 atoms): 27 s on one H200.", "HSE06 electron–phonon couplings with the band edges in our DFT code (168 atoms): 107 s on one H100.", "DD-r²SCAN in our DFT code: both charges' relaxations, the points of both curves, and the searches for lower electronic states (168 atoms): 236 s on one H100.", "DD-r²SCAN relaxation of the perfect supercell, and band edges in the primitive cell, in our DFT code (168 atoms): 17 s on one H200.", "HISS in our DFT code: both charges' relaxations, the points of both curves, and the searches for lower electronic states (168 atoms): 285 s on one H100.", "HISS relaxation of the perfect supercell, and band edges in the primitive cell, in our DFT code (168 atoms): 37 s on one H200.", "r²SCAN in our DFT code: both charges' relaxations, the points of both curves, and the searches for lower electronic states (168 atoms): 852 s on 32 vCPUs (Intel Xeon 6975P-C).", "r²SCAN relaxation of the perfect supercell, and band edges in the primitive cell, in our DFT code (168 atoms): 12 s on 32 vCPUs (AMD EPYC)."]}